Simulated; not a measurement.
{"title": "Solution and diffusion of H in amorphous Ta₅₀C₂₅N₂₅", "host": "amorphous Ta₅₀C₂₅N₂₅", "guest": "H", "method": "Plane-wave PAW DFT in VASP 6.6.1, as means over periodic cells of 100 to 120 atoms that learned potentials quenched. The learned potential PET-MAD-S 1.6 mapped the guest's sites and hops. r²SCAN chose among them, and relaxed the lowest site and the highest saddle. PBEsol and RPBE are single points on those structures, scaled to their own volumes of the host, and may themselves prefer others. The searches, relaxations and vibrations used 400 eV, the k-point (¼, ¼, ¼), Gaussian smearing of 0.15 eV and, for most elements, cheaper PAW files. The final single points used 500 eV, a shifted 2×2×2 mesh and smearing of 0.1 eV, extrapolated to none, with the files H_GW, C_GW_new, N_GW_new, Ta_pv. Atoms were moved without spin. r²SCAN's final run was repeated from starting moments for the glass alone, and for another structure if that or a rough test of its own gained over 0.01 eV. The lower counts, and the other methods have no spin. r²SCAN favours moments, so a few μB in a cell needn't mean that the real glass is magnetic. The potential's own forces on the glass alone were subtracted from it, and we added weak springs against the glass's rearrangements, which it puts too low. Sites and tops were ranked by DFT's single points, less the potential's estimate of their further relaxation, and it also chose the steps of DFT's relaxations. The highest saddle was converged on DFT's forces, has a negative curvature along its mode, and was relaxed to both sides. The energies of the other sites and tops are r²SCAN's single points at structures that the potential relaxed, and so are too high, and can lie over the converged saddle. The chain's neighbours and jumps are all the potential's, and its sample of places is spread evenly over the potential's ranking.", "lab_check": "This sort of case hasn't been checked against measurements. For H in metallic glasses, the same calculation mostly gave barriers that were too high, by 30 to 80%, and too low a D.", "known_errors": "Six cells with H, O or F were repeated in r²SCAN in four ways: on a 3×3×3 mesh, at 600 eV with more exact PAW files, relaxed on the final settings, and in a second program (our DFT code). The activation energy of diffusion moved by at most 0.08 eV or 6%, and the solution energy by at most 0.03 eV or 14% for H, and 0.11 eV or 3% for O and F. The search can err by more. A harder map, from another seed, changed neither energy in three cells with H. In six with O or F it left the solution energy alone, and changed the activation energy by −7 to +3%, or once by −13% through a fall of the glass's own. In three with Cl it moved the solution energy by −0.9 to +0.2 eV (up to 70%), and the activation energy by −8 to +39%. Relaxing four more sites in DFT gave a lower total energy in 2 of 12 cells with O or F, by 8 and 24% of the activation energy, perhaps through falls of the glass's own. No other guest had these tests. They came before a further search, with the guest in each host atom's place, which a cell names if it had it. Between the cells of one glass, the activation energy of diffusion has a standard deviation of about 15%. The solution energy's is 0.06 eV for H in alloys and 0.2 eV in nitrides and carbides (of a typical 0.4 eV), 0.2 to 0.3 eV for N, O and F (about 10%), 0.3 to 0.4 eV for B, C and Cl (35 to 50%), and 0.2, 0.45 and 0.7 eV for He, S and Ar (about 20%). Br's is 0.7 eV, as large as its typical value. A smaller difference between two hosts may be chance.", "the_host": {"cells": "3 periodic cells with no surface, chosen from four or five for a low energy and no strong Bragg peak, though so small a cell can be partly ordered or demixed. Learned potentials quenched them from the melt (NEP89, under 1 GPa, at about 800 K/ps; PET-MAD-S 1.6 at about 400 K/ps), with springs to keep hot anions from pairing. The learned PET-MAD-S 1.6 annealed each briefly and kept whichever of 370 or more local disturbances, swaps of unlike atoms among them, lowered it, and r²SCAN relaxed it to about zero stress, in our DFT code, which also gave its density and modulus. Such a glass can still settle further, and a deposited film can be more porous, less pure or crystalline.", "atoms_in_a_cell": {"C": 28, "N": 28, "Ta": 56}, "density_g_cm3": 13.26, "rough_bulk_modulus_GPa": 240.0}, "definitions": "The guest is one added, neutral atom in a cell of fixed size. No atom is taken out, so a slow reaction with the film could end lower. Its solution energy is that of the lowest site found, over the glass and one atom's share of H₂ gas, in the same method. The activation energy of permeation is that of the highest saddle on the lowest chain of hops found that repeats without end, in whichever direction is easiest, from the same zero, and can be negative. That of diffusion is the difference of the two. Both are for a dilute guest that has found the lowest site, with no pores, surfaces or other guests, and none of the three includes vibrations. A chain restores the glass once in each period, so any easier way that leaves it changed, as by trading places with its atoms, is missed. Sites at which the potential shows that the glass has had a fall of its own aren't used. Where DFT still finds that the glass's moves at the site or the saddle lower it without the guest, that energy counts from the lower glass. The guest's own damage can hide such a fall, and none is taken out of the total energies of the chain and the other places. Vibrations are the guest's own, harmonic, with the host held, and at the saddle the two highest count. All three can be real there, since the unstable mode also moves the host. A zero-point term is to be added to its energy. D can be off by several orders of magnitude, and by most when cold. It's the chain's mean squared jump times the quantum harmonic rate from the lowest site over the highest saddle, with no tunnelling, no other sites filled and no other saddles. Its mean over the cells is geometric. A partial volume comes from the rise in pressure and the host's rough bulk modulus, and so does the estimated change at a relaxed volume, which isn't included in any value. Neighbours are at most 15% farther than the nearest atom, or 28% once each distance is divided by the sum of the two covalent radii. atoms_near gives the x, y and z from the guest, in Å, of the atoms within 3.4 Å. Charges are Bader's.", "means_over_the_cells": {"solution_energy_eV": {"r²SCAN": -0.5, "PBEsol": -0.58, "RPBE": -0.29}, "activation_energy_of_permeation_eV": {"r²SCAN": 1.02, "PBEsol": 0.87, "RPBE": 1.12}, "activation_energy_of_diffusion_eV": {"r²SCAN": 1.52, "PBEsol": 1.45, "RPBE": 1.41}, "zero-point_terms_eV": {"r²SCAN": {"solution_energy": 0.06, "activation_energy_of_permeation": 0.09, "activation_energy_of_diffusion": 0.02}}, "log10_of_D_in_m²_per_s": {"25 °C": {"r²SCAN": -32.8, "PBEsol": -31.5, "RPBE": -30.9, "spread": 1.9}, "100 °C": {"r²SCAN": -27.4, "PBEsol": -26.4, "RPBE": -26.0, "spread": 1.5}, "400 °C": {"r²SCAN": -18.0, "PBEsol": -17.4, "RPBE": -17.2, "spread": 0.8}}, "log10_of_the_ideal_gas's_pressure_in_bar_that_half_fills_the_lowest_site": {"25 °C": {"r²SCAN": -9.5, "PBEsol": -12.1, "RPBE": -2.5, "spread": 9.7}, "100 °C": {"r²SCAN": -6.3, "PBEsol": -8.3, "RPBE": -0.6, "spread": 7.7}, "400 °C": {"r²SCAN": -0.4, "PBEsol": -1.5, "RPBE": 2.8, "spread": 4.3}}}, "methods_agree_on_the_sign_of": {"solution_energy": true, "activation_energy_of_permeation": true}, "methods'_spread_as_a_%_of_the_activation_energy_of_diffusion": 7, "by_cell": {"cell 1": {"search": "On the potential, 444 starts, 100 shakes of the lower sites and 210 rough paths gave sites at 139 places over 1 Å apart, and 20 saddles. No saddles were found to join 1 of the paths that were refined, which count by their highest points.", "solution_energy_eV": {"r²SCAN": -0.33, "PBEsol": -0.44, "RPBE": -0.14}, "activation_energy_of_permeation_eV": {"r²SCAN": 1.09, "PBEsol": 1.0, "RPBE": 1.19}, "activation_energy_of_diffusion_eV": {"r²SCAN": 1.43, "PBEsol": 1.44, "RPBE": 1.33}, "r²SCAN": {"lowest_site": {"neighbours_Å": "Ta 1.95, Ta 1.96", "charge_e": -0.56, "cell's_moment_μB": {"with_the_guest": 0.0, "glass_alone": 0.0}, "wavenumbers_per_cm": "603, 1006, 1320", "partial_volume_Å³": 1.1, "estimated_change_at_a_relaxed_volume_eV": -0.01, "host's_largest_move_Å": "Ta 0.05", "without_the_guest": "the glass relaxes back", "atoms_near": "Ta -1.12 1.38 0.81; Ta -1.11 -1.51 0.58; C 0.92 -1.79 1.50; Ta 2.38 -0.63 0.62; N -0.13 -2.31 -1.22; Ta 1.39 -1.32 -2.16; C 2.59 0.28 -1.27; Ta 2.02 2.38 -0.36; C 0.32 3.02 0.83; Ta -0.35 1.69 -2.64; C -1.82 2.34 -1.20; Ta -2.81 0.45 -1.57; Ta -0.05 -0.65 3.20; C 2.68 1.28 1.44"}, "highest_saddle": {"neighbours_Å": "Ta 1.76, Ta 1.80, Ta 1.81, N 1.97", "charge_e": -0.51, "cell's_moment_μB": {"with_the_guest": 0.0, "glass_alone": 0.0}, "wavenumbers_per_cm": "276i, 1812, 2020", "partial_volume_Å³": 4.6, "estimated_change_at_a_relaxed_volume_eV": -0.04, "host's_largest_move_Å": "N 0.18", "without_the_guest": "the glass relaxes back", "atoms_near": "Ta -0.50 -0.82 -1.48; Ta 0.80 -0.90 1.35; Ta -0.50 1.72 0.25; N 0.81 1.26 -1.28; N -0.76 0.44 1.94; C -0.29 -2.33 0.14; Ta -2.16 -1.04 0.96; N 1.86 0.95 1.74; N 2.59 -1.52 0.61; C -2.58 -1.42 -1.08; C 0.97 -1.70 -2.64; Ta -0.42 1.85 -2.73; C -1.83 2.56 -1.20; Ta 1.78 -2.72 -0.85"}, "total_energies_over_the_lowest_site's_on_the_searches'_settings_eV": {"an_even_sample_of_the_places": [["4 Ta", 0.49], ["3 Ta", 0.77], ["1 C, 2 Ta", 1.12], ["1 C, 2 Ta", 1.11], ["1 N, 2 Ta", 1.09], ["1 C, 3 Ta", 1.59], ["1 N, 3 Ta", 2.05], ["3 C, 4 Ta", 2.35], ["1 C, 3 Ta", 2.43], ["1 C, 3 Ta", 3.04]], "one_period_of_the_chain": [{"from": "2 N, 3 Ta", "site_eV": 1.25, "jump_Å": 2.3, "through": "1 N, 3 Ta", "converged_saddle_eV": 1.4}, {"from": "1 N, 4 Ta", "site_eV": 1.25, "jump_Å": 2.3, "saddle": "none on the potential"}, {"from": "4 Ta", "site_eV": 0.33, "jump_Å": 1.8, "saddle": "none on the potential"}, {"from": "2 Ta", "site_eV": 0.76, "jump_Å": 2.1, "through": "1 N, 2 Ta", "rough_path's_top_eV": 1.32}, {"from": "1 N, 3 Ta", "site_eV": 1.13, "jump_Å": 1.6, "through": "3 Ta", "top_eV": 1.23}, {"from": "1 N, 3 Ta", "site_eV": 0.93, "jump_Å": 1.7, "through": "1 N, 3 Ta", "top_eV": 1.28}, {"from": "1 N, 3 Ta", "site_eV": 0.82, "jump_Å": 1.0, "through": "2 N, 2 Ta", "top_eV": 1.05}, {"from": "1 N, 1 Ta", "site_eV": 0.59, "jump_Å": 1.5, "through": "1 N, 3 Ta", "top_eV": 1.46}]}}}, "cell 2": {"search": "On the potential, 439 starts, 100 shakes of the lower sites and 210 rough paths gave sites at 123 places over 1 Å apart, and 24 saddles.", "solution_energy_eV": {"r²SCAN": -0.6, "PBEsol": -0.62, "RPBE": -0.37}, "activation_energy_of_permeation_eV": {"r²SCAN": 1.04, "PBEsol": 0.84, "RPBE": 1.12}, "activation_energy_of_diffusion_eV": {"r²SCAN": 1.63, "PBEsol": 1.46, "RPBE": 1.49}, "r²SCAN": {"lowest_site": {"neighbours_Å": "Ta 1.91, Ta 2.01, Ta 2.02", "charge_e": -0.57, "cell's_moment_μB": {"with_the_guest": 0.0, "glass_alone": 0.0}, "wavenumbers_per_cm": "901, 1156, 1471", "partial_volume_Å³": 2.6, "estimated_change_at_a_relaxed_volume_eV": 0.0, "host's_largest_move_Å": "C 0.16", "without_the_guest": "the glass relaxes back", "atoms_near": "Ta 0.16 1.75 -0.75; Ta -0.03 -1.79 -0.91; Ta 1.07 0.49 1.64; N 2.12 0.87 -0.15; C -2.08 -0.58 0.92; C -1.38 0.62 -2.31; N -1.39 2.32 0.61; Ta -2.68 1.05 -0.52; Ta -0.98 -1.69 2.37; C -2.35 -0.49 -2.14; Ta -1.90 1.18 2.34; C 1.12 -1.63 -2.59; C 1.01 -1.00 3.07"}, "highest_saddle": {"neighbours_Å": "Ta 1.74, Ta 1.75, N 1.89, Ta 2.06", "charge_e": -0.59, "cell's_moment_μB": {"with_the_guest": 0.0, "glass_alone": 0.0}, "wavenumbers_per_cm": "775i, 1558, 2293", "partial_volume_Å³": 3.1, "estimated_change_at_a_relaxed_volume_eV": 0.0, "host's_largest_move_Å": "Ta 0.09", "without_the_guest": "the glass relaxes back", "atoms_near": "Ta -1.29 -1.10 -0.35; Ta 0.15 0.82 1.54; N 1.69 0.84 0.00; N 0.63 -1.14 -1.58; Ta 0.57 0.96 -1.73; Ta 1.98 -1.29 0.30; C -2.00 0.55 1.20; Ta -2.06 2.07 -0.21; N -0.32 2.86 0.75; N -0.95 2.36 -2.00; N 0.03 -0.47 3.28"}, "total_energies_over_the_lowest_site's_on_the_searches'_settings_eV": {"an_even_sample_of_the_places": [["4 Ta", 0.62], ["4 Ta", 0.85], ["3 Ta", 0.95], ["3 Ta", 1.34], ["1 N, 3 Ta", 1.58], ["1 N, 4 Ta", 1.73], ["1 C, 3 Ta", 1.54], ["1 C, 3 Ta", 2.08], ["1 N, 2 Ta", 2.31], ["1 N, 3 Ta", 3.03]], "one_period_of_the_chain": [{"from": "3 Ta", "site_eV": 0.43, "jump_Å": 2.3, "through": "1 N, 3 Ta", "converged_saddle_eV": 1.57}, {"from": "4 Ta", "site_eV": 1.07, "jump_Å": 1.6, "through": "3 Ta", "top_eV": 1.12}, {"from": "3 Ta", "site_eV": 0.62, "jump_Å": 1.6, "through": "2 Ta", "top_eV": 0.86}, {"from": "3 Ta", "site_eV": 0.08, "jump_Å": 2.7, "through": "1 N, 3 Ta", "top_eV": 1.58}, {"from": "4 Ta", "site_eV": 0.98, "jump_Å": 1.3, "through": "3 Ta", "top_eV": 1.17}, {"from": "1 C, 4 Ta", "site_eV": 0.92, "jump_Å": 3.5, "through": "3 Ta", "top_eV": 1.43}, {"from": "1 N, 3 Ta", "site_eV": 1.02, "jump_Å": 1.7, "saddle": "none on the potential"}, {"from": "3 Ta", "site_eV": 0.19, "jump_Å": 1.9, "through": "2 Ta", "top_eV": 0.79}]}}}, "cell 3": {"search": "On the potential, 429 starts, 100 shakes of the lower sites and 239 rough paths gave sites at 136 places over 1 Å apart, and 37 saddles. No saddles were found to join 1 of the paths that were refined, which count by their highest points.", "solution_energy_eV": {"r²SCAN": -0.58, "PBEsol": -0.67, "RPBE": -0.36}, "activation_energy_of_permeation_eV": {"r²SCAN": 0.93, "PBEsol": 0.76, "RPBE": 1.05}, "activation_energy_of_diffusion_eV": {"r²SCAN": 1.51, "PBEsol": 1.44, "RPBE": 1.42}, "r²SCAN": {"lowest_site": {"neighbours_Å": "Ta 1.90, Ta 2.05, Ta 2.15", "charge_e": -0.5, "cell's_moment_μB": {"with_the_guest": 0.0, "glass_alone": 0.0}, "wavenumbers_per_cm": "851, 941, 1452", "partial_volume_Å³": 0.5, "estimated_change_at_a_relaxed_volume_eV": 0.0, "host's_largest_move_Å": "Ta 0.05", "without_the_guest": "the glass relaxes back", "atoms_near": "Ta 0.93 1.32 1.00; Ta -0.24 -1.23 1.62; Ta -2.04 0.65 0.12; C -0.78 1.01 2.13; C -0.18 -2.49 -0.14; N 2.09 -0.99 -1.38; C -1.50 1.26 -1.84; Ta -0.35 2.89 -1.13; N 2.48 1.76 -0.77; Ta 1.90 0.74 -2.50; Ta 1.93 -2.64 -0.03; Ta 0.10 -2.46 -2.27; N 0.36 3.24 0.80"}, "highest_saddle": {"neighbours_Å": "Ta 1.80, Ta 1.84, C 1.85, Ta 2.19, Ta 2.25", "charge_e": -0.48, "cell's_moment_μB": {"with_the_guest": 0.0, "glass_alone": 0.0}, "wavenumbers_per_cm": "603i, 1286, 1786", "partial_volume_Å³": 1.9, "estimated_change_at_a_relaxed_volume_eV": -0.01, "host's_largest_move_Å": "C 0.16", "without_the_guest": "the glass relaxes back", "atoms_near": "Ta 1.37 1.17 -0.04; Ta 0.31 -1.13 1.42; C -0.99 -1.49 -0.46; N -0.58 2.05 -0.07; Ta -1.52 0.68 -1.42; Ta 0.89 -1.30 -1.61; C 2.19 -0.95 0.38; Ta -1.73 1.30 1.65; N -0.35 0.31 2.83; N -3.01 0.44 0.17; Ta -2.69 -1.58 1.01"}, "total_energies_over_the_lowest_site's_on_the_searches'_settings_eV": {"an_even_sample_of_the_places": [["4 Ta", 0.23], ["1 C, 3 Ta", 0.75], ["1 N, 3 Ta", 0.72], ["1 C, 4 Ta", 1.14], ["1 N, 2 Ta", 1.41], ["1 N, 4 Ta", 1.71], ["1 C, 2 Ta", 2.03], ["1 C, 1 N, 2 Ta", 2.09], ["1 N, 5 Ta", 2.33], ["1 C, 3 Ta", 2.81]], "one_period_of_the_chain": [{"from": "4 Ta", "site_eV": 0.26, "jump_Å": 2.7, "through": "1 C, 3 Ta", "converged_saddle_eV": 1.5}, {"from": "1 N, 4 Ta", "site_eV": 0.96, "jump_Å": 2.2, "through": "1 N, 3 Ta", "top_eV": 1.49}, {"from": "1 C, 3 Ta", "site_eV": 1.53, "jump_Å": 2.1, "through": "1 C, 1 N, 4 Ta", "converged_saddle_eV": 1.47}, {"from": "3 Ta", "site_eV": 0.69, "jump_Å": 1.7, "through": "3 Ta", "top_eV": 0.9}, {"from": "3 Ta", "site_eV": 0.78, "jump_Å": 2.0, "through": "1 C, 4 Ta", "top_eV": 0.81}, {"from": "3 Ta", "site_eV": 0.32, "jump_Å": 1.0, "through": "3 Ta", "top_eV": 0.37}, {"from": "4 Ta", "site_eV": 0.3, "jump_Å": 1.7, "through": "4 Ta", "top_eV": 0.65}, {"from": "4 Ta", "site_eV": 0.64, "jump_Å": 1.1, "through": "4 Ta", "top_eV": 0.79}, {"from": "4 Ta", "site_eV": 0.73, "jump_Å": 1.9, "through": "3 Ta", "top_eV": 0.88}, {"from": "3 Ta", "site_eV": 0.22, "jump_Å": 1.0, "through": "4 Ta", "top_eV": 0.32}]}}}}, "doubts": ["Some of these results are doubtful; see the notes after them."], "notes_on_the_results": {"doubts": ["In cell 1, a site of the chain moved over 1 Å from all its sites when DFT relaxed it, so the chain may not join there as it does on the potential.", "In cell 3, the guest at another site set off a fall of the glass's own, of 0.42 eV in r²SCAN on the searches' settings, so this cell isn't fully settled. Counted from that lower glass, the site was less deep. That glass's own saddles weren't calculated, so the activation energies are unsure by about as much as the fall."]}, "run_times": ["r²SCAN relaxation of the glass alone, in VASP, 3 runs (112 atoms): 256 to 296 s each on 16 vCPUs (AMD EPYC, Intel Xeon).", "a map of the guest's sites and hops on the learned potential PET-MAD-S 1.6, 3 runs (113 atoms): 2,244 to 3,176 s each on 32 vCPUs (AMD EPYC).", "r²SCAN single points, relaxations and vibrations at the guest's sites, in VASP, 6 runs (113 atoms): 260 to 1,681 s each on 32 vCPUs (AMD EPYC, Intel Xeon).", "final r²SCAN single point without spin, in VASP, 11 runs (112 to 113 atoms): 600 to 1,848 s each on 32 vCPUs (AMD EPYC, Intel Xeon).", "final r²SCAN single point with spin, in VASP, 3 runs (112 atoms): 1,582 to 1,816 s each on 32 vCPUs (AMD EPYC, Intel Xeon).", "r²SCAN single points with and without spin, in VASP, 8 runs (112 to 113 atoms): 408 to 1,336 s each on 16 vCPUs (AMD EPYC).", "final PBEsol single point without spin, in VASP, 11 runs (112 to 113 atoms): 203 to 517 s each on 32 vCPUs (AMD EPYC, Intel Xeon).", "final RPBE single point without spin, in VASP, 11 runs (112 to 113 atoms): 280 to 1,317 s each on 32 vCPUs (AMD EPYC, Intel Xeon).", "r²SCAN relaxation of the glass with its guest taken out, in VASP, 10 runs (112 atoms): 237 to 471 s each on 16 vCPUs (AMD EPYC, Intel Xeon).", "r²SCAN single points, saddles and vibrations along the guest's chains of hops, in VASP, 3 runs (113 atoms): 1,972 to 4,468 s each on 32 vCPUs (AMD EPYC, Intel Xeon).", "r²SCAN single points of the guest's gas or crystal, in VASP (2 atoms): 302 s on 16 vCPUs (AMD EPYC).", "PBEsol single points of the guest's gas or crystal, in VASP (2 atoms): 202 s on 16 vCPUs (AMD EPYC).", "RPBE single points of the guest's gas or crystal, in VASP (2 atoms): 217 s on 16 vCPUs (AMD EPYC)."]}